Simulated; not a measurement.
{"formula": "C7H12Cl6N6O6", "space_group": "C2", "property": "Bader charges", "method": {"name": "r²SCAN+rVV10, with Bader's analysis of the density", "program": "our DFT code", "known_error": "In our tests on over 100 crystals, our DFT code's and VASP's mean charges of an element differed by 0.01 e in the median, and by about 0.3 e at most, in perchlorates, where our DFT code's match a calculation with all the electrons."}, "notes": ["Sites are numbered by element in the order of the structure's list, and are given only where an element's atoms differ by 0.05 e or more.", "A Bader charge is not an oxidation state: in a salt it's usually smaller, and in an alloy it also counts how the atoms share the space.", "Our own script averages the atoms' charges, and gives any maximum of the density on a bond between two like atoms of a non-metal or metalloid to those atoms.", "The remaining notes are on the crystal's structure and ground state.", "In a crystal of molecules, the gap in r²SCAN+rVV10 was typically 35 to 45% narrower than by G₀W₀ in our tests."], "structure": {"cell": {"a": 17.135, "b": 8.488, "c": 5.929, "beta": 98.25}, "sites": [["C", "2a", 0, 0, 0], ["C", "4c", 0.0376, 0.7566, 0.1745], ["C", "4c", 0.114, 0.2434, 0.5136], ["C", "4c", 0.1659, 0.327, 0.7195], ["H", "4c", 0.0299, 0.2167, 0.1346], ["H", "4c", 0.0669, 0.9838, 0.3145], ["H", "4c", 0.0749, 0.5607, 0.3477], ["H", "4c", 0.101, 0.7373, 0.4957], ["H", "4c", 0.1376, 0.9428, 0.7202], ["H", "4c", 0.1806, 0.8009, 0.8484], ["O", "4c", 0.0816, 0.3322, 0.363], ["O", "4c", 0.1103, 0.0962, 0.5217], ["O", "4c", 0.1305, 0.8342, 0.7671], ["N", "2a", 0, 0.154, 0], ["N", "2a", 0, 0.6765, 0], ["N", "4c", 0.0379, 0.9184, 0.1776], ["N", "4c", 0.0759, 0.681, 0.3498], ["Cl", "4c", 0.1061, 0.4622, 0.843], ["Cl", "4c", 0.207, 0.1889, 0.9322], ["Cl", "4c", 0.2442, 0.4286, 0.6124]], "relaxed_in": "r²SCAN+rVV10", "starting_structure": "a measured one from the Crystallography Open Database"}, "values": {"mean_charges_e": {"C": 1.41, "H": 0.56, "O": -1.25, "N": -1.34, "Cl": -0.17}, "charges_of_unlike_sites_e": {"C1": 1.84, "C2": 1.79, "C3": 1.87, "C4": 0.35, "H1": 0.54, "H2": 0.56, "H3": 0.52, "H4": 0.53, "H5": 0.63, "H6": 0.59, "N1": -1.35, "N2": -1.28, "N3": -1.36, "N4": -1.34, "Cl1": -0.13, "Cl2": -0.2, "Cl3": -0.18}, "mean_basin_volumes_Å3": {"C": 5.0, "H": 2.2, "O": 17.0, "N": 15.1, "Cl": 28.5}}, "ground_state": {"method": "r²SCAN+rVV10", "program": "our DFT code", "energy_above_hull_meV_per_atom": 134, "magnetic_order": "none"}, "notes_on_the_results": {"notes": ["The remaining notes are on the crystal's structure and ground state.", "Its volume ends 6% smaller than in the measured structure from which it began. The calculation leaves out thermal and zero-point expansion."]}, "run_times": {"this_property": ["Our DFT code, r²SCAN+rVV10 single point with Bader charges (37 atoms, 120 k-points): 30 s on 16 vCPUs (AMD EPYC)."]}}